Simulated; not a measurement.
{"fragment": "SiH4", "formula": "SiH4", "covered_by": "Cl*, 7 in the cell, or 7.2 a nm²", "face": "CsCl-type RuSi(110)", "about": "Part of a network of reactions for the thermal atomic layer deposition of RuSi on itself. The slab was cut from the crystal at rev-vdW-DF2's lattice (a = 2.931 Å), and is 6.3 Å thick, with its lowest 50% of atoms held and Ru and Si outermost. In rev-vdW-DF2 it had the lowest surface energy of 8 endings of 5 low-index faces that aren't polar, each in its smallest cell, at chemical potentials midway between those of the film's equilibria with its two neighbouring solids. In rev-vdW-DF2's tests of this slab with Cl, CO and an adatom, a finer k-mesh than the energies' moved an energy of adsorption by up to 0.03 eV (1.5%), a wider cell (where the site was the same) by 0.02 eV (1.1%), and more held layers by 0.04 eV (2.2%), where the percentages are of those energies' mean size. The film is taken to be this form of the crystal, though it may grow in another, or be amorphous.", "method": "Plane-wave PAW DFT in our DFT code. rev-vdW-DF2 made the structures and vibrations, from starts that learned potentials proposed, and r²SCAN+rVV10, optB88-vdW and RPBE are single points on those structures. optB88-vdW is close kin to rev-vdW-DF2, so their agreement shows little. RPBE has no dispersion, so it binds large fragments too weakly, to the slab and to each other. A star marks what is adsorbed. Energies are electronic, with no zero-point energy unless they say so. PET-MAD ran with D3 dispersion. The slab is Ru32Si32, with its lowest 32 atoms held, in a cell of 0.97 nm² by 25 Å, with a dipole correction. Its k-mesh is 2×2 shifted for structures and 3×3 for energies, which are extrapolated from a Gaussian smearing of 0.2 eV. Each energy had a search for lower electronic states. rev-vdW-DF2's also tested for a magnet, and the other methods have spin only where it found one. In a bond or a structure the slab's atoms are marked (s) and the layer's (l), and z is from the slab's highest atom under the layer alone. Atoms count as bonded within 1.22 times the sum of their covalent radii plus 0.1 Å, and hollows of different stacking aren't told apart. Wavenumbers are with the slab held still, so by the reduced mass the stretch of a bond to one of its atoms is too low, by up to about half where that atom is much the lighter. The layer is held still too, so the stretch of a heavy atom's bond to one of its light atoms can be several times too low. The layer's copies are spectators, and whatever the equation names is added to them. Every structure has that same count, which stay whole on the slab but are arranged anew, and its energy is taken against the layer alone, as its own search arranged it, which needn't be the lowest way. What is added can squeeze the spectators into the rest of a small cell, which can cost more than on a wide face at this coverage. Only a metal atom that is added, bare or in a complex, may bond to spectators, and not if one of its ligands is their like. Any other bond to one counts as another species, and so as another step. Whether such a layer would form, or last at a process's temperature, isn't tested here.", "the_layer_alone_in_rev-vdW-DF2": {"copies_by_their_bonds": {"Cl to 1 Ru and 1 Si": 4, "Cl to 1 Ru": 1, "Cl to 2 Ru and 1 Si": 1, "Cl to 1 Si": 1}}, "known_errors": ["Against 9 binding energies of H, O and small molecules on Ru, Rh and Ir, derived from measurements, the mean absolute error was 0.33 eV (29% of the mean size) in rev-vdW-DF2, 0.49 (43%) in r²SCAN+rVV10, 0.33 (29%) in optB88-vdW and 0.29 (25%) in RPBE. In rev-vdW-DF2, all of them were too strong. RPBE's error is mostly that of NH₃ and two alkanes, which it binds too weakly or not at all. In rev-vdW-DF2, 7 differences between them of over 0.2 eV (0.61 on average) were 25% off, and 100% had the right sign. So rev-vdW-DF2 missed our pass mark (0.2 eV and 25%, with differences under 50% off and 85% right in sign). Trends between faces are barely tested. No measured case had a halogen, a precursor or a large ligand, or was on Mo or a compound.", "That check is of clean faces. Among spectators only two values were checked, water's binding among O on Ru and CO's barrier to burning among O on Rh (with 0.44 of a layer, against the measured 0.5), and the mean absolute error was 0.18 eV (20% of the mean size) in rev-vdW-DF2, 0.33 (37%) in r²SCAN+rVV10, 0.18 (21%) in optB88-vdW and 0.27 (30%) in RPBE. These are too few for a pass.", "A lower arrangement may exist. A fragment that is no step's reactant has seldom had such a start.", "Of 161 random states and tops on covered faces, a search twice as long from another seed found one lower by over 0.1 eV for 29 (18%), by 1.12 eV at most, and only a higher one for 25. It found one for 1 of the 2 that had none.", "In 14 random cases with no spin in the narrower cells, VASP's r²SCAN+rVV10 gave the saddles' heights over their two ends within 0.008 eV of this program's on average (1.0% of their mean size), and 0.04 eV at worst."], "search": "The learned potential PET-MAD relaxed 112 starts, and then 64 changes to the lowest. The starts brought the free molecule down onto the layer or into a hole in it, or took its poses from the clean face, so a lower form may lie behind a barrier. Another learned potential relaxed the lowest again. DFT relaxed 6 of the proposed structures.", "reaction": "SiH4(g) → SiH4*", "its_energy_eV": {"covered": {"rev-vdW-DF2": -0.97, "r²SCAN+rVV10": -0.94, "optB88-vdW": -0.98, "RPBE": 0.03, "range": "1.01 eV, 138% of their mean size (0.04 eV without RPBE)", "signs": "too near zero to tell"}, "clean": {"rev-vdW-DF2": -1.57, "r²SCAN+rVV10": -1.78, "optB88-vdW": -1.37, "RPBE": -0.94}}, "rise_from_the_clean_face_eV": {"rev-vdW-DF2": 0.6, "r²SCAN+rVV10": 0.84, "optB88-vdW": 0.39, "RPBE": 0.97, "range": "0.58 eV, 83% of their mean size (0.45 eV without RPBE)", "signs": "agree"}, "in_rev-vdW-DF2": {"bonded": "Si to 2 Ru; H to 1 Ru (×2)", "bonded_on_the_clean_face": "Si to 2 Ru; H to 1 Ru (×2)", "bonds_to_the_slab_Å": {"Si1–Ru(s)": [2.51, 2.52], "H4–Ru(s)": [1.69], "H5–Ru(s)": [1.69]}, "own_bonds_Å": {"Si1–H2": 1.48, "Si1–H3": 1.48, "Si1–H4": 1.76, "Si1–H5": 1.74}, "bader_charge_e": 0.17, "bader_charges_e": {"Si1": 2.14, "H2": -0.63, "H3": -0.61, "H4": -0.35, "H5": -0.38}, "work_function_eV": {"the_layer_alone": 5.92, "with_it": 5.76}, "wavenumbers_cm-1": "186 197 262 383 450 554 653 701 937 1013 1078 1709 1732 2215 2227", "to_the_nearest_spectators_Å": ["H5–Cl(l) 2.71", "H4–Cl(l) 2.80", "Si1–Cl(l) 3.53"], "structure_Å": "Si1 0.00 0.00 1.49; H2 -1.02 0.64 2.35; H3 1.01 -0.64 2.37; H4 -0.75 -1.54 1.11; H5 1.02 1.35 1.12; Ru(s) 0.69 1.31 -0.53; Ru(s) -0.84 -1.22 -0.54; Cl(l) 1.59 3.93 1.72; Cl(l) -3.14 -2.88 1.72; Cl(l) 3.53 -0.04 1.47"}, "doubts": ["Some of these results are doubtful; see the notes after them."], "notes_on_the_results": {"doubts": ["SiH4*, with the layer, moves an atom of the slab by about 0.83 Å, so it doesn't simply lie on the face as that was cut.", "In rev-vdW-DF2 1 of 2 starts of SiH4* on the clean face didn't stay as they were. The lowest of those became SiH3* + H*, 0.78 eV above the given state, which may be short-lived.", "On PET-MAD 7 of 32 starts of SiH4* on the clean face broke up, so it may split as it lands. Its state is only the lowest that stayed whole."]}, "run_times": ["a search for a fragment's layers with the learned potential PET-MAD (80 atoms): 1,948 s on 16 vCPUs (AMD EPYC).", "anneals by molecular dynamics, and relaxations with a learned potential, and not DFT (71 atoms): 162 s on one shared H100.", "relaxations with a learned potential, and not DFT, 2 runs (71 to 76 atoms): 1 to 2 s each on one shared H100.", "rev-vdW-DF2 relaxation of a slab in our DFT code, 11 runs (71 to 76 atoms): 51 to 275 s each on 16 vCPUs (AMD EPYC, Intel Xeon).", "rev-vdW-DF2 single point on a slab in our DFT code, with a search for lower electronic states, 6 runs (71 to 76 atoms): 15 to 295 s each on 16 vCPUs (AMD EPYC, Intel Xeon).", "a search for a fragment's poses with the learned potential PET-MAD (69 atoms): 266 s on 16 vCPUs (AMD EPYC).", "a search for a fragment's poses among spectators with the learned potential PET-MAD (76 atoms): 558 s on 16 vCPUs (Intel Xeon).", "r²SCAN+rVV10 single point on a slab in our DFT code, with a search for lower electronic states, 4 runs (71 to 76 atoms): 83 to 114 s each on 16 vCPUs (AMD EPYC).", "optB88-vdW single point on a slab in our DFT code, with a search for lower electronic states, 4 runs (71 to 76 atoms): 28 to 42 s each on 16 vCPUs (AMD EPYC, Intel Xeon).", "RPBE single point on a slab in our DFT code, with a search for lower electronic states, 4 runs (71 to 76 atoms): 23 to 70 s each on 16 vCPUs (AMD EPYC, Intel Xeon).", "rev-vdW-DF2 force constants of an adsorbate by finite differences in our DFT code (76 atoms): 280 s on 16 vCPUs (AMD EPYC).", "rev-vdW-DF2 relaxation with a molecule's height held in our DFT code, with the learned potential PET-MAD choosing the steps, 2 runs (76 atoms): 146 to 155 s each on 16 vCPUs (Intel Xeon)."]}